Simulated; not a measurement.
{"material": "amorphous SiO₂/largely crystalline HfO₂ with an oxide layer of 75% Al and 25% Sn", "family": "dipole layers between amorphous silica and largely crystalline hafnia", "design": {"dopant": "Sn", "codopant": "Al", "share": 75}, "added_cations_1e14_per_cm2": {"Al": 5.44, "Sn": 1.81}, "method": "Learned potentials made this structure. NEP89 quenched the two films, and PET-MAD relaxed them, and then, with every mass set to 25 u, melted the middle of the stack at 5000 K, held it at 3200 K for 4.5 ps, cooled it to 1400 K in 9 ps and then to 100 K, and relaxed it. r²SCAN at 500 eV (PAW, Γ point, dipole correction) then relaxed it for up to 12 steps, towards 0.12 eV/Å. Atoms tagged 0 stayed where the potentials put them, and those tagged 2 moved as one body. The undoped stacks' and crystalline oxides' values were calculated beforehand in the DFT code, with the same PAW files. A threshold shift is the vacuum step of a blank, which is the same stack with a layer of HfO₂, less this stack's.", "check_against_measurements": "This method missed its check: for six elements, differences between mean shifts were 0.32 V off, where 0.25 was allowed and predicting no change gives 0.44. That supports a large change's direction, and not its size. The other quantities are unchecked. Measured with Al alone, in other stacks: +40 mV for each 10¹⁴/cm² (Suarez-Segovia et al., IEEE Electron Device Letters), and +0.12 V for 0.56 nm of its oxide (Zheng et al., IEEE Transactions on Electron Devices, 2022). No measured shift was compared for Sn.", "limits": "There is no silicon channel, gate metal or fixed charge, and the layer was put at the interface by hand. The potentials have no explicit long-range electrostatics. PET-MAD's energies favour large dipoles more than r²SCAN's do, so it probably exaggerates differences between layers. The slab's free faces can set its gap. The melt's height is fixed by an assumed volume for each oxide, which the added thickness mostly repeats.", "note": "This is one small glass. Its step scatters from glass to glass by 0.6 to 1.2 V, depending on the layer, so only the mean of many is a prediction. A state's shares are as the DFT code divides it among the atoms, and another division would give other shares.", "zero_of_the_shifts": "The blank only adds HfO₂ to HfO₂, which should shift nothing, yet its vacuum step lies 0.26 ± 0.05 V from that of the stack with no layer, for an unknown cause. So the zero of these shifts is unsure by about that much, and those from the blank were mostly more negative than the measured ones. This layer's mean shift is negative from the blank and positive from the stack with no layer, so the calculation doesn't show which way it moves a threshold.", "threshold_shift_of_all_cells_V": {"mean": -0.05, "standard_error": 0.076, "cells": 117, "mean_from_the_stack_with_no_layer": 0.253}, "r2SCAN": {"vacuum_step_hafnia_less_silica_eV": -0.209, "slab_gap_eV": 3.552, "highest_filled_state_shares": {"O": 0.95, "Si": 0.0, "Hf": 0.05, "Al": 0.0, "Sn": 0.0}, "lowest_empty_state_shares": {"O": 0.57, "Si": 0.02, "Hf": 0.14, "Al": 0.05, "Sn": 0.21}, "threshold_shift_V": -0.962, "largest_force_left_eV_per_angstrom": 0.061, "dopants": {"Al": {"effective_coordination_number": 4.04, "oxygen_bond_angstrom": 1.781, "share_of_its_oxygens_on_Si": 0.32, "share_of_its_oxygens_on_Hf": 0.68}, "Sn": {"effective_coordination_number": 5.09, "oxygen_bond_angstrom": 2.049, "share_of_its_oxygens_on_Si": 0.0, "share_of_its_oxygens_on_Hf": 0.7}}, "Si_O_Si_bridges": 44, "oxygens_on_one_Si": 8, "O_O_bonds": 0}, "structure_from_the_learned_potentials": {"cell_angstrom": [10.5, 10.5, 29.0], "elements": "O O O O O Si Si O O O O O O O Si O O Si O O O Si Si Si Si O O Si O O O Si O Si O O O O O O O Si O O O Si O Si O O Si Si O O Si O Si O O Si Si O O O Si O Si O O Si O Si Hf Hf Hf Hf Hf O O O O Hf O O Hf O Hf Hf Hf O O O O Hf O Hf O O O O O O O O O O O O O O O Hf Hf O Hf O Hf O O O Hf O Hf O O O O Hf O Hf O Hf Hf Hf O O O O O O O O O Hf O Al O O O O Al O O O O Al Al Al O O Al Sn Sn O O", "tags": "111011110011111000011110100010110000011011011000010000010010110001100001212121212122212122111222111222212211211212212212111122111111212212212211111111111111111111111", "positions_angstrom": [[2.901, 8.477, 13.17], [2.308, 7.586, 10.65], [2.212, 4.682, 10.208], [6.349, 4.383, 5.94], [7.048, 8.951, 9.524], [8.22, 8.447, 16.428], [1.843, 4.505, 11.749], [4.651, 7.144, 11.708], [3.03, 7.819, 6.293], [0.044, 4.913, 8.671], [10.353, 0.266, 10.164], [8.056, 3.591, 12.25], [8.516, 9.916, 11.805], [6.083, 5.095, 11.703], [3.075, 7.27, 12.04], [4.617, 9.996, 6.461], [5.6, 1.878, 5.947], [1.66, 4.864, 8.727], [2.139, 3.711, 7.695], [2.308, 5.864, 12.626], [7.33, 7.519, 11.653], [6.552, 3.56, 11.653], [2.476, 8.89, 9.634], [7.954, 4.515, 6.205], [6.075, 6.592, 11.132], [3.749, 8.804, 8.642], [10.024, 2.492, 7.626], [2.183, 3.877, 6.074], [6.509, 2.95, 10.14], [4.959, 3.397, 8.02], [7.092, 9.385, 15.817], [9.502, 3.184, 11.644], [3.728, 3.622, 5.644], [8.817, 10.15, 6.341], [9.662, 0.844, 5.609], [1.021, 2.878, 5.479], [1.15, 9.013, 8.639], [5.435, 2.694, 12.498], [6.233, 6.523, 9.511], [2.187, 6.271, 8.132], [0.268, 4.189, 11.996], [3.96, 2.232, 11.948], [5.723, 0.973, 8.419], [9.478, 8.348, 10.02], [2.722, 10.07, 10.69], [6.803, 7.678, 8.492], [1.872, 5.429, 5.665], [10.202, 9.527, 9.123], [5.679, 7.827, 7.323], [3.421, 1.013, 12.941], [5.149, 3.364, 6.392], [10.038, 2.383, 5.998], [9.385, 9.998, 7.842], [8.171, 4.303, 7.82], [5.798, 0.552, 6.837], [4.114, 2.065, 10.326], [9.48, 3.697, 8.568], [8.848, 3.365, 5.458], [9.827, 1.742, 12.246], [4.233, 8.568, 7.127], [8.078, 8.703, 10.798], [9.292, 3.14, 10.049], [7.244, 10.468, 6.457], [8.555, 5.945, 5.688], [9.135, 7.288, 6.407], [2.846, 3.373, 12.278], [5.31, 2.334, 9.217], [8.223, 7.359, 7.766], [0.26, 7.228, 6.585], [1.817, 6.752, 6.621], [8.934, 8.699, 5.606], [9.98, 0.209, 11.76], [0.928, 1.312, 23.105], [9.882, 4.857, 19.29], [3.522, 3.062, 22.02], [3.237, 8.329, 15.543], [8.771, 6.562, 21.997], [8.286, 4.645, 18.036], [2.406, 4.811, 21.725], [6.413, 9.699, 20.098], [7.651, 4.813, 21.713], [5.011, 4.847, 19.438], [4.893, 3.066, 23.494], [7.335, 10.056, 23.53], [6.187, 1.31, 23.117], [1.892, 9.721, 16.18], [3.523, 6.564, 22.018], [2.177, 3.143, 18.386], [8.769, 10.062, 21.996], [2.08, 3.06, 23.542], [8.339, 3.067, 15.59], [0.08, 10.236, 17.906], [3.9, 6.361, 15.209], [6.188, 4.812, 23.114], [10.137, 3.062, 23.472], [0.932, 4.809, 23.107], [1.614, 2.958, 14.85], [7.824, 1.369, 18.316], [5.993, 3.149, 18.842], [4.932, 1.318, 21.535], [4.933, 8.312, 21.534], [7.336, 6.562, 23.528], [2.078, 6.562, 23.534], [3.565, 9.868, 19.803], [7.652, 8.311, 21.71], [10.18, 1.315, 21.516], [1.417, 4.91, 19.296], [9.145, 3.07, 19.961], [10.18, 8.316, 21.517], [3.958, 5.117, 17.78], [10.177, 0.964, 15.351], [6.189, 8.309, 23.112], [2.052, 5.002, 15.005], [7.336, 3.063, 23.53], [0.932, 8.313, 23.105], [6.158, 6.581, 18.742], [3.521, 10.065, 22.017], [4.892, 10.065, 23.489], [9.166, 10.096, 19.978], [2.077, 10.063, 23.538], [3.648, 1.792, 15.313], [9.058, 6.588, 19.934], [9.895, 1.323, 19.246], [1.427, 8.308, 18.915], [10.138, 6.563, 23.472], [4.892, 6.564, 23.494], [1.485, 1.347, 19.247], [9.889, 8.341, 19.262], [8.174, 6.808, 16.18], [5.027, 8.442, 19.339], [10.473, 5.12, 15.134], [2.182, 6.456, 18.155], [8.769, 3.063, 21.997], [6.146, 0.951, 19.438], [2.404, 1.314, 21.722], [10.18, 4.81, 21.519], [1.904, 4.639, 16.889], [2.407, 8.316, 21.724], [4.93, 4.817, 21.534], [3.57, 3.314, 19.843], [10.136, 10.068, 23.471], [7.651, 1.311, 21.719], [3.703, 6.639, 19.831], [2.214, 10.154, 18.284], [1.567, 7.025, 15.856], [4.655, 5.06, 16.128], [2.946, 1.635, 17.133], [9.759, 8.55, 15.774], [0.081, 2.925, 17.779], [6.297, 4.838, 16.512], [5.801, 10.471, 16.268], [0.675, 10.083, 12.629], [3.95, 3.765, 15.18], [3.683, 8.134, 17.514], [5.672, 1.757, 16.063], [10.224, 6.653, 16.076], [7.291, 5.966, 17.487], [0.161, 10.062, 16.123], [5.357, 10.309, 17.97], [4.329, 10.122, 15.324], [2.395, 10.096, 12.39], [7.176, 3.013, 17.145], [10.272, 2.889, 15.709], [8.305, 8.523, 18.022], [10.484, 6.488, 17.842]]}, "structure_after_r2SCAN": {"cell_angstrom": [10.5, 10.5, 29.0], "elements": "O O O O O Si Si O O O O O O O Si O O Si O O O Si Si Si Si O O Si O O O Si O Si O O O O O O O Si O O O Si O Si O O Si Si O O Si O Si O O Si Si O O O Si O Si O O Si O Si Hf Hf Hf Hf Hf O O O O Hf O O Hf O Hf Hf Hf O O O O Hf O Hf O O O O O O O O O O O O O O O Hf Hf O Hf O Hf O O O Hf O Hf O O O O Hf O Hf O Hf Hf Hf O O O O O O O O O Hf O Al O O O O Al O O O O Al Al Al O O Al Sn Sn O O", "tags": "111011110011111000011110100010110000011011011000010000010010110001100001212121212122212122111222111222212211211212212212111122111111212212212211111111111111111111111", "positions_angstrom": [[2.91, 8.428, 13.062], [2.304, 7.555, 10.582], [2.268, 4.643, 10.167], [6.349, 4.383, 5.94], [7.043, 8.946, 9.523], [8.325, 8.269, 16.098], [1.852, 4.468, 11.688], [4.654, 7.106, 11.629], [3.03, 7.819, 6.293], [0.044, 4.913, 8.671], [10.342, 0.262, 10.161], [8.067, 3.555, 12.23], [8.511, 9.904, 11.797], [6.102, 5.065, 11.682], [3.08, 7.221, 11.957], [4.617, 9.996, 6.461], [5.6, 1.878, 5.947], [1.66, 4.864, 8.727], [2.139, 3.711, 7.695], [2.313, 5.83, 12.529], [7.337, 7.492, 11.631], [6.564, 3.529, 11.64], [2.471, 8.885, 9.616], [7.954, 4.515, 6.205], [6.092, 6.556, 11.107], [3.749, 8.804, 8.642], [10.024, 2.492, 7.626], [2.183, 3.877, 6.074], [6.517, 2.932, 10.121], [4.959, 3.397, 8.02], [7.189, 9.207, 15.493], [9.508, 3.153, 11.62], [3.728, 3.622, 5.644], [8.817, 10.15, 6.341], [9.662, 0.844, 5.609], [1.021, 2.878, 5.479], [1.15, 9.013, 8.639], [5.442, 2.651, 12.458], [6.255, 6.5, 9.487], [2.187, 6.271, 8.132], [0.285, 4.155, 11.921], [3.967, 2.208, 11.904], [5.723, 0.973, 8.419], [9.477, 8.341, 10.011], [2.708, 10.066, 10.66], [6.803, 7.678, 8.492], [1.872, 5.429, 5.665], [10.202, 9.527, 9.123], [5.679, 7.827, 7.323], [3.436, 0.973, 12.869], [5.149, 3.364, 6.392], [10.038, 2.383, 5.998], [9.385, 9.998, 7.842], [8.171, 4.303, 7.82], [5.798, 0.552, 6.837], [4.103, 2.054, 10.287], [9.48, 3.697, 8.568], [8.848, 3.365, 5.458], [9.858, 1.724, 12.234], [4.233, 8.568, 7.127], [8.078, 8.69, 10.795], [9.284, 3.106, 10.029], [7.244, 10.468, 6.457], [8.555, 5.945, 5.688], [9.135, 7.288, 6.407], [2.862, 3.356, 12.239], [5.312, 2.334, 9.208], [8.223, 7.359, 7.766], [0.26, 7.228, 6.585], [1.817, 6.752, 6.621], [8.934, 8.699, 5.606], [9.981, 0.183, 11.762], [0.995, 1.139, 22.808], [9.956, 4.681, 19.011], [3.59, 2.89, 21.723], [3.328, 8.181, 15.32], [8.838, 6.389, 21.7], [8.382, 4.486, 17.733], [2.473, 4.638, 21.427], [6.48, 9.565, 19.846], [7.718, 4.64, 21.415], [5.087, 4.703, 19.14], [4.961, 2.894, 23.196], [7.403, 9.884, 23.233], [6.255, 1.138, 22.819], [1.967, 9.586, 15.893], [3.591, 6.391, 21.72], [2.208, 2.941, 18.156], [8.836, 9.889, 21.699], [2.147, 2.887, 23.244], [8.409, 2.91, 15.296], [0.141, 10.063, 17.609], [4.004, 6.23, 14.92], [6.255, 4.639, 22.816], [10.205, 2.889, 23.175], [0.999, 4.637, 22.81], [1.718, 2.77, 14.678], [7.886, 1.21, 18.025], [6.064, 3.014, 18.539], [5.0, 1.146, 21.238], [5.0, 8.14, 21.236], [7.404, 6.39, 23.231], [2.146, 6.39, 23.236], [3.654, 9.726, 19.507], [7.719, 8.139, 21.412], [10.247, 1.143, 21.218], [1.489, 4.734, 19.046], [9.206, 2.899, 19.667], [10.248, 8.143, 21.22], [4.089, 5.088, 17.477], [10.222, 0.814, 15.087], [6.257, 8.137, 22.815], [2.173, 4.812, 14.819], [7.403, 2.89, 23.233], [0.999, 8.14, 22.807], [6.262, 6.438, 18.457], [3.588, 9.892, 21.719], [4.959, 9.892, 23.191], [9.216, 9.908, 19.672], [2.144, 9.89, 23.24], [3.749, 1.636, 15.129], [9.114, 6.414, 19.63], [9.924, 1.14, 18.956], [1.492, 8.149, 18.646], [10.206, 6.39, 23.174], [4.959, 6.391, 23.196], [1.519, 1.163, 18.988], [9.956, 8.162, 18.968], [8.297, 6.628, 15.858], [5.125, 8.286, 19.061], [10.59, 4.92, 14.89], [2.274, 6.286, 17.919], [8.836, 2.89, 21.7], [6.191, 0.792, 19.152], [2.472, 1.142, 21.425], [10.248, 4.638, 21.222], [2.012, 4.463, 16.688], [2.474, 8.143, 21.426], [4.998, 4.644, 21.237], [3.655, 3.157, 19.532], [10.203, 9.895, 23.173], [7.719, 1.139, 21.421], [3.777, 6.477, 19.556], [2.274, 9.994, 18.019], [1.667, 6.848, 15.603], [4.784, 4.957, 15.847], [3.052, 1.449, 16.94], [9.866, 8.386, 15.462], [0.134, 2.76, 17.507], [6.419, 4.712, 16.217], [5.919, 10.306, 15.985], [0.678, 10.016, 12.589], [4.055, 3.614, 14.988], [3.755, 7.999, 17.271], [5.775, 1.595, 15.817], [10.327, 6.477, 15.797], [7.411, 5.832, 17.21], [0.236, 9.908, 15.835], [5.474, 10.108, 17.678], [4.429, 9.97, 15.074], [2.396, 10.055, 12.355], [7.26, 2.87, 16.861], [10.339, 2.735, 15.454], [8.383, 8.322, 17.696], [10.571, 6.319, 17.56]]}, "run_times": ["melt and quench of 2 cells with the learned potential PET-MAD, 64 runs (165 atoms): 2,051 to 6,573 s each on 4 vCPUs (AMD EPYC, Intel Xeon).", "r²SCAN relaxation, 127 runs (165 atoms): 98 to 1,062 s each on 16 vCPUs (AMD EPYC, Intel Xeon).", "HSE06 single point, 3 runs (165 atoms): 389 to 684 s each on 16 vCPUs (AMD EPYC)."]}